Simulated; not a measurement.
{"formula": "Cr6FeRh5", "space_group": "Immm", "property": "relaxed structure and formation energy", "method": {"name": "r²SCAN", "program": "dft", "known_error": "On magnetic metals in our tests, it missed measured formation enthalpies by 0.08 eV per atom and volumes by 2% on average. Its competing phases and elements may have used any of our builds. Put on one zero, their energies agreed within 0.13 meV per atom in nine of ten, but about one magnetic run in fifty ended in another state."}, "notes": ["A learned potential took the relaxation's first steps, and DFT finished it. No distortion of lower symmetry was looked for, except any that an order of spins or orbitals brings, so the crystal may be unstable against one.", "In our tests the cohesive energies of 22 transition metals missed by 0.4 eV per atom on average, and a compound carries its elements' errors in proportion.", "The states at the Fermi level are averaged over about 0.1 eV.", "A label such as Cr1 counts that element's sites, in the structure's order.", "The formation energy is relative to antiferromagnetic bcc Cr, ferromagnetic bcc Fe and fcc Rh.", "Our list of phases has no other structure of this formula, so none was compared.", "r²SCAN puts the magnetic metals Cr, Fe and Co too low in energy beside many of their compounds, so one that has been made can seem unstable, most of all where that element is among its competing phases. In our tests, the formation energies of CoSb, Co₂P, Zr₂Co, HfCo₂, FeGe, FeSi and Cr₃Si lay about 0.1 to 0.2 eV per atom above measured ones, but those of Pt's alloys with Cr or Fe (CrPt₃, FePt, FePt₃ and Fe₃Pt) lay about as far below.", "r²SCAN can give a metal moments that are too large, or that the real one lacks, and can choose the wrong order.", "r²SCAN's large moments on Cr made several metals' volumes over 5% too large in our tests."], "values": {"formation_energy_eV_per_atom": -0.09, "energy_above_hull_meV_per_atom": 55, "cohesive_energy_eV_per_atom": 4.49, "band_gap_eV": 0.0, "states_at_fermi_level_per_eV_per_atom": 0.94, "unenhanced_sommerfeld_coefficient_mJ_per_K2_per_mol_of_atoms": 2.21, "density_g_per_cm3": 9.01, "volume_Å3_per_atom": 13.56, "magnetic_order": "antiferromagnetic", "kind_of_order_is_decided_in_this_method": true, "net_moment_μB_per_formula_unit": 0.0, "dimensions_of_bonding": 3, "is_polar": false, "nearest_neighbours_Å": {"Fe–Rh": 2.55, "Cr–Rh": 2.62}, "neighbours": {"Cr1": "6 Rh (2 at 2.62 and 4 at 2.63 Å), 4 Cr at 2.67 Å and 2 Fe at 2.80 Å [cuboctahedron]", "Cr2": "7 Rh at 2.62 to 2.77 Å, 4 Cr at 2.67 Å and 1 Fe at 2.68 Å [cuboctahedron]", "Fe": "4 Rh at 2.55 Å and 8 Cr (4 at 2.68 and 4 at 2.80 Å) [cuboctahedron]", "Rh1": "8 Cr (4 at 2.62 and 4 at 2.63 Å) and 4 Rh at 2.73 Å [cuboctahedron]", "Rh2": "2 Fe at 2.55 Å, 8 Cr (2 at 2.63, 4 at 2.73 and 2 at 2.77 Å) and 2 Rh at 2.74 Å [cuboctahedron]", "Rh3": "8 Cr (2 at 2.62, 2 at 2.63 and 4 at 2.69 Å) and 4 Rh (2 at 2.73 and 2 at 2.74 Å) [cuboctahedron]"}, "shortest_distances_of_other_pairs_Å": {"Fe–Fe": 3.85}, "lowest_mixture_of_other_formulas": [{"formula": "CrRh", "space_group": "Pmma", "share_of_atoms": 0.704, "formation_energy_eV_per_atom": -0.159, "structure_is_by_analogy": true}, {"formula": "Fe9Rh7", "space_group": "Pm-3m", "share_of_atoms": 0.148, "formation_energy_eV_per_atom": -0.226, "structure_is_by_analogy": true}, {"formula": "Cr", "share_of_atoms": 0.148}], "energy_above_that_mixture_meV_per_atom": 55}, "structure": {"cell": {"a": 3.85, "b": 7.622, "c": 11.09}, "sites": [["Cr", "4g", 0, 0.2667, 0], ["Cr", "8l", 0, 0.2462, 0.3334], ["Fe", "2b", 0, 0.5, 0.5], ["Rh", "2c", 0.5, 0.5, 0], ["Rh", "4i", 0, 0, 0.1502], ["Rh", "4j", 0.5, 0, 0.3254]], "relaxed_in": "r²SCAN", "before_relaxation": {"source": "a calculated one from the Alexandria database", "space_group": "Immm", "cell": {"a": 3.746, "b": 7.318, "c": 11.324}, "sites": [["Cr", "4g", 0, 0.2472, 0], ["Cr", "8l", 0, 0.2548, 0.3402], ["Fe", "2b", 0, 0.5, 0.5], ["Rh", "2c", 0.5, 0.5, 0], ["Rh", "4i", 0, 0, 0.1622], ["Rh", "4j", 0.5, 0, 0.3313]]}}, "notes_on_the_results": {"notes": ["The hull is built from a list of measured and predicted phases of these elements, in the same method. Most of those were relaxed by a learned potential and then loosely by DFT, which in a few left the potential's cell as it was. Where a further search of such a phase's structure and magnetic order ended lower and lowers the hull, that result counts."]}, "run_times": {"relaxation_and_ground_state": ["The learned potential PET-OMat, first guess at the structure, which DFT may not use (12 atoms): 14 s on 4 vCPUs (AMD EPYC).", "r²SCAN single point (12 atoms, 72 k-points, spin-polarised): 8.1 min on 4 vCPUs (Intel Xeon).", "r²SCAN relaxation, 6 runs (spin-polarised): from 10 s (12 atoms, 288 k-points, 2 steps) to 83 s (24 atoms, 120 k-points, 7 steps) on 16 vCPUs, summing to 4.7 min.", "r²SCAN single point, 13 runs (12 atoms, 189 k-points, light settings): from 16 s to 67 s (spin-polarised) on 4 vCPUs (Intel Xeon), summing to 10 min.", "r²SCAN single point, 36 runs (spin-polarised): from 6 s (12 atoms, 288 k-points, light settings) to 74 s (24 atoms, 144 k-points, light settings) on 16 vCPUs, summing to 15 min.", "r²SCAN single point with band energies (24 atoms, 270 k-points, bands at 150 k-points, spin-polarised): 1.8 min on 16 vCPUs (Intel Xeon).", "Together these used 7.0 vCPU-hours."]}}